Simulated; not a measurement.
{"formula": "C4H8N2O2S", "space_group": "P-1", "property": "electric field gradients and quadrupole couplings", "method": {"name": "r²SCAN+rVV10", "program": "dft", "known_error": "In our tests on 74 crystals, 83 quadrupole couplings of various elements lay typically 10% from the measured ones, and within 25% four times in five, though small ones can be far off."}, "notes": ["The gradients are for atoms at rest. Vzz is the tensor's principal value of largest size. A coupling is the size of eQVzz/h, for the isotope's tabulated quadrupole moment Q (Stone, IAEA, INDC(NDS)-0833, 2021). A site's number counts its element's sites in the structure's order.", "Our tests had no ²H, and no ¹⁴N in a molecule. Where water or a CH₃, NH₃ or NH₄ group turns, a measured coupling is an average, and can be far smaller.", "The remaining notes are on the crystal's structure and ground state.", "In a crystal of molecules, the gap in r²SCAN+rVV10 was typically 35 to 45% narrower than by G₀W₀ in our tests."], "caution": "Some of these results are doubtful; see the notes after them.", "structure": {"cell": {"a": 5.666, "b": 6.828, "c": 8.629, "alpha": 104.63, "beta": 89.87, "gamma": 105.62}, "sites": [["C", "2i", 0.0023, 0.0021, 0.242], ["C", "2i", 0.2615, 0.6082, 0.3803], ["C", "2i", 0.4402, 0.225, 0.9741], ["C", "2i", 0.4812, 0.2535, 0.8201], ["H", "2i", 0.0636, 0.9083, 0.1363], ["H", "2i", 0.0567, 0.8689, 0.783], ["H", "2i", 0.0661, 0.532, 0.3789], ["H", "2i", 0.154, 0.0652, 0.334], ["H", "2i", 0.165, 0.5842, 0.1366], ["H", "2i", 0.2596, 0.1607, 1.0087], ["H", "2i", 0.3116, 0.7554, 0.4755], ["H", "2i", 0.366, 0.5042, 0.4037], ["O", "2i", 0.1572, 0.6438, 0.9314], ["O", "2i", 0.4355, 0.7377, 0.7687], ["N", "2i", 0.3052, 0.6464, 0.2238], ["N", "2i", 0.3798, 0.7164, 0.9049], ["S", "2i", 0.2386, 0.1609, 0.6726]], "relaxed_in": "r²SCAN+rVV10", "starting_structure": "a measured one from the Crystallography Open Database"}, "values": {"sites": {"C1": {"Vzz_1e21_V_per_m2": 3.24, "asymmetry": 0.1}, "C2": {"Vzz_1e21_V_per_m2": 3.47, "asymmetry": 0.08}, "C3": {"Vzz_1e21_V_per_m2": 2.91, "asymmetry": 0.32}, "C4": {"Vzz_1e21_V_per_m2": 2.27, "asymmetry": 0.88}, "H1": {"Vzz_1e21_V_per_m2": 2.7, "asymmetry": 0.03, "isotope": "2H", "quadrupole_coupling_size_MHz": 0.187, "highest_NQR_line_MHz": 0.142}, "H2": {"Vzz_1e21_V_per_m2": 2.68, "asymmetry": 0.02, "isotope": "2H", "quadrupole_coupling_size_MHz": 0.185, "highest_NQR_line_MHz": 0.14}, "H3": {"Vzz_1e21_V_per_m2": 2.75, "asymmetry": 0.08, "isotope": "2H", "quadrupole_coupling_size_MHz": 0.19, "highest_NQR_line_MHz": 0.146}, "H4": {"Vzz_1e21_V_per_m2": 2.79, "asymmetry": 0.04, "isotope": "2H", "quadrupole_coupling_size_MHz": 0.193, "highest_NQR_line_MHz": 0.146}, "H5": {"Vzz_1e21_V_per_m2": 3.15, "asymmetry": 0.15, "isotope": "2H", "quadrupole_coupling_size_MHz": 0.218, "highest_NQR_line_MHz": 0.171}, "H6": {"Vzz_1e21_V_per_m2": 3.02, "asymmetry": 0.17, "isotope": "2H", "quadrupole_coupling_size_MHz": 0.209, "highest_NQR_line_MHz": 0.165}, "H7": {"Vzz_1e21_V_per_m2": 2.67, "asymmetry": 0.06, "isotope": "2H", "quadrupole_coupling_size_MHz": 0.185, "highest_NQR_line_MHz": 0.141}, "H8": {"Vzz_1e21_V_per_m2": 2.69, "asymmetry": 0.06, "isotope": "2H", "quadrupole_coupling_size_MHz": 0.186, "highest_NQR_line_MHz": 0.142}, "O1": {"Vzz_1e21_V_per_m2": 21.5, "asymmetry": 0.79, "isotope": "17O", "quadrupole_coupling_size_MHz": 13.3, "highest_NQR_line_MHz": 3.65}, "O2": {"Vzz_1e21_V_per_m2": 21.0, "asymmetry": 0.92, "isotope": "17O", "quadrupole_coupling_size_MHz": 13.0, "highest_NQR_line_MHz": 3.48}, "N1": {"Vzz_1e21_V_per_m2": -6.42, "asymmetry": 0.58, "Vzz_axis": "at 89° to the line to its nearest atom, an H", "isotope": "14N", "quadrupole_coupling_size_MHz": 3.17, "highest_NQR_line_MHz": 2.84}, "N2": {"Vzz_1e21_V_per_m2": 2.28, "asymmetry": 0.67, "Vzz_axis": "at 34° to its shortest bond (to O)", "isotope": "14N", "quadrupole_coupling_size_MHz": 1.13, "highest_NQR_line_MHz": 1.03}, "S": {"Vzz_1e21_V_per_m2": -21.4, "asymmetry": 0.89, "isotope": "33S", "quadrupole_coupling_size_MHz": 35.8, "highest_NQR_line_MHz": 20.1}}}, "ground_state": {"method": "r²SCAN+rVV10", "program": "dft", "energy_above_hull_meV_per_atom": 367, "magnetic_order": "none"}, "notes_on_the_results": {"notes": ["By Löwdin's projections, N1's p orbital along the axis of Vzz holds 1.54 electrons, and the two across it 1.24 each on average; N2's p orbital along the axis of Vzz holds 0.97 electrons, and the two across it 1.16 each on average. These counts move charge from anions to cations, so they compare only between sites with like neighbours, and to about 0.03 electron. In our tests such counts followed large changes of a gradient, but not always those of about 10%.", "Where the asymmetry is near 1, Vzz's sign and axis say little.", "The remaining notes are on the crystal's structure and ground state.", "Its volume ends 5% smaller than in the measured structure from which it began. The calculation leaves out thermal and zero-point expansion."]}, "run_times": {"this_property": ["r²SCAN+rVV10 single point with electric field gradients (34 atoms, 140 k-points): 12 s on 16 vCPUs (AMD EPYC).", "r²SCAN+rVV10 single point (34 atoms, 140 k-points): 19 s on 16 vCPUs (AMD EPYC).", "Together these used 8.3 vCPU-minutes."]}}